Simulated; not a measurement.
{"formula": "Bi12FeO20", "space_group": "I222", "property": "electronic permittivity and Born charges", "method": {"name": "HSE06 perturbation theory, with the ions held, on the structure from r²SCAN+U (U = 2.5 eV on Fe), in its magnetic order", "program": "dft", "known_error": "In our tests of HSE06 on 15 magnetic insulators, beside four in which it gave no value or didn't finish, the electronic permittivity was typically 6% from the measured one, and no crystal's mean error was much over 10%, except in two compounds of Eu, whose values were 20 and 51% too high."}, "notes": ["The indices and the reflectance, at normal incidence, hold well below the gap and above the vibrations, and the polarisability is by Clausius and Mossotti's relation. A single permittivity is a mean over directions, and the single index and the reflectance follow from the mean electronic permittivity. The principal indices are listed lowest first, and the birefringence is their spread.", "Tensors have x along a and y in the plane of a and b, and a Born tensor is that of the atom at its site's listed position, with a row for each direction of the field. An element's sites are numbered in the structure's order.", "The structure's stability wasn't tested in HSE06.", "The values leave out spin–orbit coupling.", "The remaining notes are on the crystal's structure and ground state.", "In our tests on oxides, the gap in r²SCAN with a U missed measured ones by 0.5 eV on average, and was about as often too wide as too narrow.", "r²SCAN+U can choose the wrong magnetic order, or give one to a crystal that really has none.", "With a U, an order of the d orbitals can distort a crystal far more than it really does."], "caution": "Some of these results are doubtful; see the notes after them.", "structure": {"cell": {"a": 10.168, "b": 10.181, "c": 10.26}, "sites": [["Bi", "8k", 0.0177, 0.1761, 0.6811], ["Bi", "8k", 0.1752, 0.3183, 0.9825], ["Bi", "8k", 0.1805, 0.4829, 0.322], ["Fe", "2a", 0, 0, 0], ["O", "8k", 0.0112, 0.3688, 0.2558], ["O", "8k", 0.0864, 0.1103, 0.1078], ["O", "8k", 0.136, 0.2518, 0.5123], ["O", "8k", 0.1959, 0.1969, 0.8031], ["O", "8k", 0.2469, 0.4894, 0.8675]], "relaxed_in": "r²SCAN+U (U = 2.5 eV on Fe)", "starting_structure": "a guess, made by putting other elements into another crystal's structure, and relaxing or resizing it with learned potentials"}, "values": {"electronic_permittivity": 5.64, "refractive_index": 2.37, "principal_refractive_indices": [2.348, 2.381, 2.393], "birefringence": 0.045, "reflectance_below_the_gap": 0.166, "electronic_polarisability_Å3_per_formula_unit": 77.0, "electronic_permittivity_tensor": [[5.51, 0, 0], [0, 5.72, 0], [0, 0, 5.67]], "born_charges_e": [{"site": "Bi1", "mean": 4.48, "tensor": [[4.33, -0.1, 0.02], [0.25, 3.66, -0.61], [-0.28, -0.96, 5.46]]}, {"site": "Bi2", "mean": 4.28, "tensor": [[3.56, 0.4, -0.13], [0.91, 5.08, -0.13], [0.16, 0.14, 4.21]]}, {"site": "Bi3", "mean": 4.22, "tensor": [[4.93, -0.11, 0.58], [-0.32, 4.27, -0.27], [0.31, 0.01, 3.45]]}, {"site": "Fe", "mean": 3.49, "tensor": [[2.91, 0, 0], [0, 3.98, 0], [0, 0, 3.57]]}, {"site": "O1", "mean": -2.75, "tensor": [[-3.07, -0.94, -0.19], [-0.29, -3.65, -0.15], [-0.11, -0.23, -1.53]]}, {"site": "O2", "mean": -2.74, "tensor": [[-2.45, -0.47, -0.07], [-0.7, -2.77, -1.11], [-0.42, -0.86, -3.0]]}, {"site": "O3", "mean": -2.79, "tensor": [[-3.57, -0.13, 0.4], [-0.28, -1.69, 0.19], [1.04, 0.28, -3.1]]}, {"site": "O4", "mean": -2.81, "tensor": [[-2.82, 0.71, -0.86], [0.75, -2.8, -0.67], [-0.58, -0.82, -2.82]]}, {"site": "O5", "mean": -2.76, "tensor": [[-1.63, -0.16, 0.16], [-0.25, -3.09, 1.02], [0.2, 0.31, -3.56]]}]}, "ground_state": {"method": "r²SCAN+U", "program": "dft", "energy_above_hull_meV_per_atom": 18, "magnetic_order": "ferromagnetic", "kind_of_order_is_decided_in_this_method": false}, "notes_on_the_results": {"notes": ["Where the gap without exact exchange is narrow or closed, as it is here, HSE06's electronic permittivity can be far off. In our test on PbS, as HSE06 relaxed it, it was 24% too low.", "The remaining notes are on the crystal's structure and ground state.", "The crystal's relaxation began in space group I23 with 33 atoms in the primitive cell, and didn't keep that symmetry.", "The magnetic order is undecided, since the lowest states are too close to rank with confidence. The spins lie 8.8 Å or more apart and hardly couple, so they would be paramagnetic at all but the lowest temperatures.", "The gap depends on the order: in r²SCAN+U and on the same k-points, another state, with opposed spins and no net moment, has a gap that is 0.06 eV wider.", "The ground state's band edges weren't searched for again with spin–orbit coupling, so its gap with that may be too wide."]}, "run_times": {"this_property": ["HSE06 single point (33 atoms, 3×3×3 k-mesh, spin-polarised): 15 min on 16 vCPUs (AMD EPYC).", "HSE06 DFPT permittivity and Born charges with their ground state (33 atoms, 3×3×3 k-mesh, spin-polarised): 87 min on 32 vCPUs (AMD EPYC).", "Together these used 50 vCPU-hours."]}}